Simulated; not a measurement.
{"formula": "Y4Ga5Si2", "space_group": "P2/m", "property": "Bader charges", "method": {"name": "r²SCAN, with Bader's analysis of the density", "program": "our DFT code", "known_error": "In our tests on over 100 crystals, our DFT code's and VASP's mean charges of an element differed by 0.01 e in the median, and by about 0.3 e at most, in perchlorates, where our DFT code's match a calculation with all the electrons."}, "notes": ["Sites are numbered by element in the order of the structure's list, and are given only where an element's atoms differ by 0.05 e or more.", "A Bader charge is not an oxidation state: in a salt it's usually smaller, and in an alloy it also counts how the atoms share the space.", "Our own script averages the atoms' charges, and gives any maximum of the density on a bond between two like atoms of a non-metal or metalloid to those atoms.", "Electrons between the atoms, as in an electride, count as an atom's unless the density has a maximum there."], "structure": {"cell": {"a": 6.894, "b": 4.251, "c": 7.885, "beta": 89.66}, "sites": [["Y", "2m", 0.2538, 0, 0.6127], ["Y", "2m", 0.2791, 0, 0.1368], ["Ga", "1b", 0, 0.5, 0], ["Ga", "2n", 0.0614, 0.5, 0.3453], ["Ga", "2n", 0.3735, 0.5, 0.8808], ["Si", "2n", 0.419, 0.5, 0.3715]], "relaxed_in": "r²SCAN", "starting_structure": "a calculated one from the Alexandria database"}, "values": {"mean_charges_e": {"Y": 1.59, "Ga": -0.83, "Si": -1.13}, "charges_of_unlike_sites_e": {"Ga1": -0.66, "Ga2": -0.83, "Ga3": -0.9}, "mean_basin_volumes_Å3": {"Y": 16.6, "Ga": 23.9, "Si": 22.6}}, "ground_state": {"method": "r²SCAN", "program": "our DFT code", "energy_above_hull_meV_per_atom": 76, "magnetic_order": "none"}, "run_times": {"this_property": ["Our DFT code, r²SCAN single point with Bader charges (11 atoms, 400 k-points): 14 s on 16 vCPUs (AMD EPYC)."]}}